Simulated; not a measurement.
{"formula": "ZnCr2S4", "space_group": "Fd-3m", "property": "the electronic and static permittivities, Born charges and optical vibrations at Γ", "method": {"name": "the dielectric response, starting from the crystal as relaxed in LDA", "program": "our DFT code", "as_run": ["Our DFT code calculated the response to a field and the vibrations at Γ by perturbation theory in LDA, for the relaxed crystal, in its magnetic order and averaged over that order's domains."], "in_general": "Perturbation theory gives the electronic permittivity and, except in most magnets, the Born charges. Where it can't take the ground state's functional, another stands in. Harmonic vibrations give the ions' part. Against measurements, r²SCAN's electronic permittivity was typically 5% off (HSE06's 2%), at worst 31% high or 66% low, and the top frequency 3%. Across 120 crystals, r²SCAN's static permittivity was typically 4% off below 20, and 21% above. Our DFT code gives the electrons' response and force constants. A repeat uses VASP. Our own scripts take slopes where runs give only forces or Berry phases, impose symmetry and sum rules, find the modes, and apply Gonze and Lee's formulas.", "caveats": ["In our tests r²SCAN's ε∞ was 7% above measurement in GaAs, but 29% in Cu₂O, whose band edge has d states."]}, "notes": ["Our DFT code calculated the response to a field and the vibrations at Γ by perturbation theory in LDA, for the relaxed crystal, in its magnetic order and averaged over that order's domains."], "caution": "Some of these results are doubtful; see the notes after them.", "values": {"electronic_permittivity": null, "static_permittivity": null, "refractive_index": null, "birefringence": null, "lowest_optical_vibration_at_Γ_in_cm⁻¹": null, "highest_vibration_at_Γ_without_the_longitudinal_shift_in_cm⁻¹": null, "highest_vibration_at_Γ_with_the_longitudinal_shift_in_cm⁻¹": null}, "structure": {"origin_choice": 2, "cell": {"a": 9.73}, "sites": [["Zn", "8a", 0.125, 0.125, 0.125], ["Cr", "16d", 0.5, 0.5, 0.5], ["S", "32e", 0.2597, 0.2597, 0.2597]], "relaxed_in": "LDA", "starting_structure": "a measured one from the Crystallography Open Database"}, "notes_on_the_results": {"notes": ["This tool's values are printed only as calculated, and are too unsure to count as results. In LDA the least direct gap is only 0.22 eV, which is under the limit that we set for relying on the response to a field.", "Electronic permittivity ε∞, with the ions held: 14.49. Well below the gap and above the vibrations, the mean gives a refractive index of 3.806. In LDA, whose gaps are usually too narrow, the least direct gap is only 0.22 eV, so the index and the figures that follow from it may be too large. In our tests r²SCAN's ε∞ was 7% above measurement in GaAs, but 29% in Cu₂O, whose band edge has d states.", "Born charges in e, as means over directions: Zn +2.05, Cr +2.16 (principal values +1.38, +1.38 and +3.73), S −1.59.", "Static permittivity, with the ions free and the cell held: 17.0. Of the 2.52 that the ions add to the mean, 1.84 comes from the vibration at 334 cm⁻¹ (kinetic energy 51% Cr and 48% S), 0.28 from that at 245 cm⁻¹ (52% Cr, 37% Zn and 11% S) and 0.23 from that at 392 cm⁻¹ (68% S and 28% Cr). The lowest vibration that adds 0.1 or more is at 108 cm⁻¹ (37% Zn, 33% Cr and 29% S), and adds 0.17. The polar vibrations' mean frequency, weighted by what each adds and taken over inverse squares, is 260 cm⁻¹.", "Optical vibrations at Γ, without the longitudinal shift, in cm⁻¹: 108* (×3), 136 (×3), 138 (×3), 188 (×2), 245* (×3), 250, 252 (×3), 266 (×2), 300 (×3), 312 (×3), 322 (×2), 334* (×3), 371 (×3), 392* (×3), 399, 405. Those marked * are infrared-active. The lowest one's kinetic energy is 37% Zn, 33% Cr and 29% S, and the highest one's 100% S. With the field that a long polar wave brings, the polar vibrations reach 397 cm⁻¹ at most, so the highest frequency is still the 405 of one that isn't polar."], "on_the_method": {"caveats": ["This tool's values are printed only as calculated, and are too unsure to count as results.", "In LDA, whose gaps are usually too narrow, the least direct gap is only 0.22 eV, so the index and the figures that follow from it may be too large."]}}, "run_times": {"this_calculation": ["Our DFT code, LDA DFPT Γ-point phonons, permittivity and Born charges with their ground state (28 atoms, 96 k-points, 800-point k-mesh for the field's response in a reduced basis, spin-polarised): 68 min on 32 vCPUs (Intel Xeon)."]}}